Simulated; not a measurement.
{"formula": "SrSO4", "space_group": "P6_422", "property": "lattice thermal conductivity", "of": {"temperature_K": 600}, "method": {"name": "the phonons' Boltzmann equation with three-phonon, four-phonon and isotope scattering, and wave-like tunnelling between branches, on forces from r²SCAN", "program": "The DFT code, and phono3py 4.13, with our own scripts for the force constants, the four-phonon rates and the isotopes' scattering", "known_error": "In our test of r²SCAN near 300 K on 7 crystals with such strongly damped phonons, it was typically a factor of 1.4 from the measured value, and mostly too low. Our first tests had four-phonon rates from the quartic constants alone. With this record's method, on r²SCAN's or r²SCAN+rVV10's forces from the DFT code, 68 crystals' conductivities near 300 K lay a median of 12% above their measured values, and missed them by a factor of 1.3 on average. Most of those have no molecular ion."}, "notes": ["The crystal is taken as perfectly ordered, and any mixing of its elements on one kind of site, as in a solid solution, would usually lower the conductivity, and greatly if their masses differ widely.", "The conductivity is a mean over directions, for the perfect lattice as it is at 0 K, whether or not that survives to this temperature.", "The force constants were fitted to the forces in 78 randomly displaced supercells, with Born charges found by perturbation theory with r²SCAN.", "The strongest bonds set the cubic forces' share, which says little of a loosely held atom.", "The carriers' medians are weighted by the heat that each mode carries, and that of the free path needn't be the product of the other two. These medians follow whichever modes still carry the heat, so more scattering can raise them.", "The carriers' speed along a direction is only its part that way, and the figures that name no direction are of the mean.", "Branches are counted from the lowest at each wavevector.", "The phonons' mesh has 441 wavevectors, and a listed mode's share of the heat is that of all its equivalent wavevectors together. The modes nearest Γ also stand for the longer waves that the mesh misses, so their shares, and those of the lowest frequencies, depend on the mesh. The four-phonon rates are sampled at random, so the lifetime and share of a mode that is scattered mostly that way can be far off.", "Tunnelling between branches is in the conductivity, and is left out of the shares of the heat and of the medians.", "Wavevectors q are in the reciprocal axes of the conventional cell.", "The remaining notes are on the crystal's structure and ground state.", "The gap in r²SCAN is typically 20 to 30% too narrow, by our tests."], "caution": "Some of these results are doubtful; see the notes after them.", "values": {"conductivity_W_per_m_K": 1.7, "conductivity_by_axis_W_per_m_K": {"a": 1.2, "b": 1.2, "c": 2.5}, "isotopically_pure_conductivity_W_per_m_K": 1.7, "conductivity_in_100_nm_grains_W_per_m_K": 1.5, "conductivity_by_axis_within_one_100_nm_grain_W_per_m_K": {"a": 1.1, "b": 1.1, "c": 2.2}, "frequency_below_which_heat_is_carried_in_100_nm_grains_cm-1": {"50%": 58, "90%": 158}, "percent_of_heat_by_the_lowest_three_branches_in_100_nm_grains": 56, "lattice_thermal_diffusivity_mm2_per_s": 0.78, "isochoric_heat_capacity_MJ_per_m3_K": 2.13, "heat_carriers": {"median_free_path_nm": null, "median_speed_km_per_s": 2.6, "median_lifetime_ps": null, "percent_of_heat_capacity_that_carries_half_the_heat": null}, "heat_carriers_along_the_best_direction": {"median_speed_km_per_s": 2.3, "median_lifetime_ps": null, "percent_of_heat_capacity_that_carries_half_the_heat": null}, "heat_carriers_along_the_worst_direction": {"median_speed_km_per_s": 2.2, "median_lifetime_ps": null, "percent_of_heat_capacity_that_carries_half_the_heat": null}, "frequency_below_which_heat_is_carried_cm-1": {"50%": 50, "90%": 145}, "percent_of_heat_by_frequency_cm-1": {"0 to 25": 15, "25 to 50": 35, "50 to 75": 17, "75 to 100": 11, "100 to 125": 7, "125 to 150": 4, "150 to 175": 2, "175 to 200": 1, "200 to 225": 1, "225 to 250": 1, "over 250": 5}, "percent_of_heat_by_branch": {"1": 23, "2": 28, "3": 10, "4": 14, "5": 1, "6": 3, "7 to 54": 22}, "modes_that_carry_the_most_heat": [{"branch": 2, "at": "q = (1/7, 0, 0)", "equivalent_wavevectors": 6, "frequency_cm-1": 20, "speed_km_per_s": 2.6, "lifetime_ps": null, "percent_of_heat": null}, {"branch": 4, "at": "q = (1/7, 0, 1/9)", "equivalent_wavevectors": 12, "frequency_cm-1": 50, "speed_km_per_s": 5.0, "lifetime_ps": null, "percent_of_heat": null}, {"branch": 2, "at": "q = (0, 0, 1/9)", "equivalent_wavevectors": 2, "frequency_cm-1": 16, "speed_km_per_s": 2.7, "lifetime_ps": null, "percent_of_heat": null}, {"branch": 1, "at": "q = (0, 0, 1/9)", "equivalent_wavevectors": 2, "frequency_cm-1": 15, "speed_km_per_s": 2.6, "lifetime_ps": null, "percent_of_heat": null}, {"branch": 3, "at": "q = (1/7, 0, 0)", "equivalent_wavevectors": 6, "frequency_cm-1": 41, "speed_km_per_s": 5.2, "lifetime_ps": null, "percent_of_heat": null}, {"branch": 2, "at": "q = (1/7, 0, 1/9)", "equivalent_wavevectors": 12, "frequency_cm-1": 35, "speed_km_per_s": 3.6, "lifetime_ps": null, "percent_of_heat": null}, {"branch": 1, "at": "q = (2/7, 1/7, 1/9)", "equivalent_wavevectors": 24, "frequency_cm-1": 42, "speed_km_per_s": 3.5, "lifetime_ps": null, "percent_of_heat": null}, {"branch": 4, "at": "q = (1/7, 0, 2/9)", "equivalent_wavevectors": 12, "frequency_cm-1": 78, "speed_km_per_s": 5.3, "lifetime_ps": null, "percent_of_heat": null}], "heat_capacity_weighted_anharmonic_linewidth_percent_of_frequency": 4.1, "that_linewidth_without_four_phonon_scattering_percent": 2.5, "cubic_forces_at_classical_thermal_displacements_percent_of_harmonic": 18, "four_phonon_percent_of_heat_carrying_phonons_scattering": 16, "tunnelling_percent_of_conductivity": 23}, "structure": {"cell": {"a": 7.32, "c": 6.513}, "sites": [["Sr", "3c", 0.5, 0, 0], ["S", "3d", 0.5, 0, 0.5], ["O", "12k", 0.1317, 0.4503, 0.6977]], "relaxed_in": "r²SCAN", "starting_structure": "a guess, made by putting other elements into another crystal's structure, and relaxing or resizing it with learned potentials"}, "ground_state": {"method": "r²SCAN", "program": "dft", "energy_above_hull_meV_per_atom": 21, "magnetic_order": "none"}, "notes_on_the_results": {"notes": ["The isotopes' scattering is by Tamura's formula, with each atom's density of modes from our own sum over 18,518 wavevectors, in place of phono3py's widths.", "The four-phonon rates are our own sum of the golden rule. Beside the quartic constants, their amplitude has the cubic ones in second order, which cancel much of the quartic term where stiff bonds swing.", "Resonances, which the three-phonon rates already count, are subtracted from the four-phonon ones, and a rate that then falls below zero is set to zero.", "In a piezoelectric crystal single modes' lifetimes are sensitive to the dynamical quadrupoles, which are left out. So the listed modes have no lifetimes or shares of the heat, and only the speed is given for the carriers.", "The conductivity would be 19% higher without four-phonon scattering, and unchanged in the relaxation-time approximation.", "Our own correction for the longest sound waves, which phono3py's mesh samples poorly, gives 9% of the conductivity.", "The grains' walls are taken to scatter every phonon. The conductivity in grains includes 0.38 W/(m K) of tunnelling, which was calculated again with the walls' scattering added to the modes' widths. The values by axis within one grain include tunnelling.", "Tunnelling isn't calculated again for the mean values without four-phonon scattering and with one isotope of each element, but is held at 0.38 W/(m K).", "By the fitted force constants, the lowest optical mode at Γ is 31 cm⁻¹, moving the atoms mostly perpendicular to c, with 44% of its kinetic energy on O, 34% on Sr and 23% on S; and the lowest mode of the waves that double the cell, at M, is 21 cm⁻¹, moving the atoms mostly perpendicular to c, with 45% of its kinetic energy on Sr, 37% on O and 18% on S. Under 40 cm⁻¹ the fit can be off by tens of cm⁻¹, and can hide a weak instability. A mode can be low because its atoms are heavy, so these shares needn't show which atom is held most loosely.", "At 600 K its phonons are strongly damped. Heat then also shifts their frequencies, which is left out, and can change the value by a third or more.", "A separate calculation of its harmonic spectrum, by frozen waves, found no imaginary mode at its own wavevectors.", "The remaining notes are on the crystal's structure and ground state.", "The crystal lies 21 meV per atom above another structure of this formula, one built by analogy with a form of SrSeO₄, in space group P2_1/c.", "Another structure of this formula, a measured one (COD 9004483) in space group Pnma, lies 19 meV per atom below the crystal."]}, "run_times": {"this_property": ["Drawing of randomly displaced supercells: 3 s on 4 vCPUs (AMD EPYC).", "r²SCAN single point, 64 runs: from 5 s (72 atoms, 4 k-points) to 31 s (90 atoms, 2×2×2 k-mesh) on 16 vCPUs, summing to 11 min.", "r²SCAN single point, 18 runs: from 6 s (54 atoms, 2 k-points) to 20 s (54 atoms, 4 k-points) on 4 vCPUs, summing to 4.3 min.", "r²SCAN DFPT permittivity and Born charges with their ground state (18 atoms, 4×4×4 k-mesh, further k-points of its own for the field's response): 13 s on 16 vCPUs (Intel Xeon).", "phono3py and our own script, phonon Boltzmann transport with three-phonon scattering and randomly sampled four-phonon processes, after a fit of force constants to given forces (18 atoms, 441 three-phonon q-points): 9.7 min on 16 vCPUs (AMD EPYC).", "Together these used 5.9 vCPU-hours."]}}